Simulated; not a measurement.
{"material": "amorphous Si₅₆N₄₄ at 2.384 g/cm³", "family": "covalent amorphous films", "design": {"base": "Si", "second": "N", "second_percent": 44, "third": null, "third_percent": 0, "fourth": null, "fourth_percent": 0, "packing": 85}, "nominal_atomic_percent": {"N": 44.0, "Si": 56.0}, "method": "One cell of this glass, which learned potentials quenched from the melt and DFT then relaxed. One cell's values scatter about the glass's. Springs hindered gas molecules from forming while it was hot, and where there is Si they also hinder any O from bonding to C or H. The density is an input. So fast a quench leaves far more dangling bonds than a real film has, and the composition may really crystallise or unmix. VASP then calculated the cells in r²SCAN+rVV10 at one k-point, without spin. A cell counts as relaxed if no force is over 0.15 eV/Å. A learned potential proposes how the ions follow a strain or a field, and directions in which it slides are pinned. That can leave one cell's modulus a fifth too high. The moduli are Voigt's averages, an upper bound. Neighbours are counted within 0.4 Å of the sum of their covalent radii but not across four-membered rings, and their means are over the atoms other than hydrogen. The mean bond length averages each kind of bond's median, and leaves out bonds to hydrogen. The formation energy is from the elements' crystals and molecules, whose runs had their own cutoff and k-meshes, with no correction. The electrons' responses are plain r²SCAN's. The spectrum is of independent electrons on a finer mesh, with the empty bands raised by HSE06's shift. The index is at 633 nm, from ε∞ in a finite field, with that spectrum's dispersion. A defect's absorption can pull a cell's index below √ε∞.", "check_against_measurements": {"summary": "Against measurements on deposited films, at their measured densities, this method's mean error, and its root-mean-square error in a change, were: Young's modulus 15% high and 31% (9 cases, and 4 with no value); index 31% high and 76% (10 cases, and 7 with no value); dielectric constant κ 4% low and 23% (13 cases, and 1 with no value). Over amorphous materials of all sorts, they were 1% high and 2% for 50 bond lengths, and 1% high and 13% for 53 coordination numbers. The index did no better than predicting no change. No formation energy or thermal conductivity was compared.", "properties": {"Young's modulus": {"bar": "missed, with an error in a change of 31%, against a bar of 22% and 143% for predicting no change", "least_change_taken_as_resolved": "37%"}, "dielectric constant κ": {"bar": "missed, with an error in a change of 23%, against a bar of 15% and 40% for predicting no change", "least_change_taken_as_resolved": "27%"}, "mean bond length": {"bar": "missed, with an error in a change of 2.7% among films, against a bar of 2% and 22% for predicting no change", "least_change_taken_as_resolved": "4%"}, "mean coordination number": {"bar": "missed, with an error in a change of 13% (15% among films), against a bar of 10% and 69% for predicting no change", "least_change_taken_as_resolved": "17%"}}, "failed": {"refractive index": "an error in a change of 76%, against a bar of 3.5% and 18% for predicting no change"}}, "atoms_in_the_cell": {"N": 44, "Si": 56}, "density_g_per_cm3": 2.384, "youngs_modulus_gpa": 166.467, "mean_coordination": 3.52, "mean_bond_length_angstrom": 1.922, "formation_energy_ev_per_atom": -0.677, "pressure_gpa": -5.934, "bulk_modulus_gpa": 97.327, "shear_modulus_gpa": 68.508, "hse06_gap_between_levels_at_gamma_ev": 0.56, "failures": ["It gave no response to a field. Its ε∞ was very uneven or far too large, as a level in the gap can make it, and is left out."], "structure_from_the_learned_potential": {"cubic_cell_side_angstrom": 11.51, "positions_angstrom": {"N": [[9.338, 1.011, 0.549], [11.271, 3.756, 3.543], [11.416, 11.479, 10.686], [4.045, 1.525, 6.679], [1.853, 3.135, 8.048], [7.944, 10.029, 4.143], [2.478, 0.457, 0.411], [1.559, 10.139, 2.383], [8.195, 8.386, 1.639], [10.299, 10.394, 2.295], [1.852, 5.373, 4.811], [8.929, 3.227, 7.198], [3.579, 1.525, 9.584], [11.403, 4.283, 6.409], [6.061, 5.385, 4.343], [1.144, 2.537, 10.561], [1.879, 2.658, 5.176], [4.467, 2.977, 4.115], [1.864, 5.916, 7.553], [9.397, 6.038, 7.437], [8.35, 1.446, 4.823], [7.553, 10.748, 1.503], [7.429, 11.113, 6.786], [3.861, 4.214, 6.601], [2.172, 3.64, 2.547], [5.418, 9.137, 8.032], [7.447, 8.254, 6.31], [4.122, 6.959, 6.024], [8.736, 11.276, 9.465], [6.371, 2.901, 6.144], [0.497, 1.352, 1.712], [5.626, 8.295, 3.967], [6.794, 9.432, 10.56], [9.458, 5.484, 2.247], [5.779, 0.529, 4.514], [9.967, 2.327, 9.804], [5.908, 0.283, 8.932], [8.818, 4.358, 4.951], [11.182, 3.943, 0.688], [8.122, 7.068, 3.945], [4.078, 10.322, 10.451], [3.952, 5.86, 3.292], [11.255, 4.749, 9.256], [3.119, 0.874, 3.179]], "Si": [[2.67, 6.769, 10.912], [10.585, 5.628, 0.876], [7.614, 5.711, 4.906], [5.28, 3.893, 1.019], [0.541, 3.221, 2.046], [1.263, 6.992, 1.524], [7.832, 4.908, 9.95], [9.832, 0.693, 10.435], [3.918, 0.493, 10.957], [5.378, 3.781, 7.443], [5.02, 9.295, 2.581], [4.898, 6.77, 4.449], [7.038, 5.345, 0.593], [8.199, 6.749, 2.231], [2.904, 9.167, 11.122], [2.871, 2.508, 3.72], [2.304, 5.433, 3.122], [11.185, 3.441, 10.449], [0.778, 4.006, 4.965], [2.951, 5.655, 6.21], [9.86, 5.939, 9.208], [2.837, 2.791, 6.636], [10.309, 0.632, 1.952], [2.001, 0.237, 2.078], [9.585, 4.083, 3.311], [1.005, 1.074, 11.374], [8.735, 1.865, 3.134], [2.561, 2.923, 9.637], [0.428, 9.727, 10.78], [5.49, 10.1, 9.511], [4.52, 7.611, 7.727], [10.303, 8.259, 9.594], [6.833, 9.318, 0.815], [5.015, 4.448, 3.326], [3.932, 4.76, 10.68], [5.511, 1.495, 0.937], [8.022, 2.819, 5.807], [7.395, 11.473, 5.07], [0.129, 9.364, 1.689], [0.837, 4.56, 7.879], [6.109, 5.771, 8.488], [0.628, 9.067, 8.417], [8.55, 2.747, 8.825], [7.757, 6.616, 6.972], [8.261, 9.557, 9.493], [5.178, 1.938, 5.344], [7.714, 0.923, 1.248], [7.068, 9.49, 7.427], [4.818, 1.585, 8.351], [4.866, 0.258, 3.004], [9.754, 4.595, 6.575], [7.291, 8.469, 4.589], [7.568, 0.543, 8.386], [2.231, 7.26, 8.627], [2.783, 8.886, 1.914], [8.639, 9.877, 2.496]]}}, "structure_relaxed_by_dft": {"cubic_cell_side_angstrom": 11.51, "positions_angstrom": {"N": [[9.326, 0.995, 0.553], [11.28, 3.713, 3.543], [11.399, 11.462, 10.721], [4.054, 1.523, 6.685], [1.848, 3.129, 8.041], [7.949, 10.03, 4.139], [2.486, 0.438, 0.41], [1.555, 10.122, 2.394], [8.223, 8.386, 1.659], [10.301, 10.418, 2.284], [1.84, 5.361, 4.808], [8.897, 3.237, 7.219], [3.573, 1.518, 9.584], [11.393, 4.26, 6.405], [6.063, 5.379, 4.36], [1.108, 2.486, 10.535], [1.892, 2.65, 5.165], [4.486, 2.97, 4.103], [1.832, 5.912, 7.534], [9.384, 6.015, 7.463], [8.348, 1.462, 4.804], [7.547, 10.734, 1.49], [7.447, 11.107, 6.782], [3.85, 4.211, 6.592], [2.181, 3.652, 2.552], [5.424, 9.122, 8.022], [7.469, 8.232, 6.301], [4.116, 6.961, 6.023], [8.739, 11.278, 9.451], [6.367, 2.891, 6.153], [0.509, 1.338, 1.714], [5.643, 8.29, 3.951], [6.816, 9.449, 10.545], [9.594, 5.544, 2.304], [5.783, 0.52, 4.51], [9.934, 2.326, 9.812], [5.91, 0.282, 8.92], [8.821, 4.354, 4.95], [11.212, 3.938, 0.682], [8.14, 7.054, 3.947], [4.088, 10.324, 10.434], [3.952, 5.852, 3.305], [11.234, 4.725, 9.249], [3.138, 0.869, 3.161]], "Si": [[2.691, 6.687, 10.866], [10.604, 5.625, 0.839], [7.622, 5.714, 4.911], [5.303, 3.982, 0.983], [0.566, 3.223, 2.041], [1.227, 6.985, 1.523], [7.767, 4.948, 10.05], [9.827, 0.693, 10.436], [3.932, 0.496, 10.963], [5.374, 3.81, 7.416], [5.032, 9.271, 2.558], [4.901, 6.768, 4.445], [6.775, 5.747, 0.556], [8.228, 6.712, 2.222], [2.927, 9.145, 11.107], [2.888, 2.505, 3.71], [2.3, 5.45, 3.127], [11.167, 3.422, 10.449], [0.775, 3.985, 4.961], [2.938, 5.655, 6.199], [9.828, 5.905, 9.254], [2.831, 2.778, 6.633], [10.309, 0.648, 1.96], [2.007, 0.222, 2.076], [9.613, 4.116, 3.305], [1.004, 1.051, 11.385], [8.738, 1.89, 3.122], [2.536, 2.924, 9.649], [0.432, 9.73, 10.812], [5.502, 10.1, 9.496], [4.544, 7.571, 7.731], [10.315, 8.208, 9.566], [6.851, 9.275, 0.811], [5.035, 4.449, 3.301], [3.891, 4.693, 10.669], [5.507, 1.551, 0.942], [8.02, 2.822, 5.815], [7.401, 11.474, 5.061], [0.109, 9.339, 1.721], [0.819, 4.545, 7.875], [6.105, 5.786, 8.479], [0.67, 9.074, 8.499], [8.499, 2.8, 8.87], [7.764, 6.595, 6.989], [8.288, 9.561, 9.507], [5.18, 1.933, 5.338], [7.697, 0.907, 1.234], [7.076, 9.474, 7.41], [4.803, 1.571, 8.348], [4.888, 0.257, 2.984], [9.748, 4.586, 6.586], [7.313, 8.456, 4.572], [7.574, 0.556, 8.373], [2.233, 7.209, 8.653], [2.777, 8.888, 1.907], [8.646, 9.885, 2.493]]}}, "run_times": ["melt and quenches on learned NEPs in LAMMPS, and an anneal on PET-MAD-S 1.6, 6 runs (100 atoms): 4,711 to 5,543 s each on 4 vCPUs (AMD EPYC).", "r²SCAN+rVV10 relaxation in VASP, 6 runs (100 atoms): 404 to 838 s each on 16 vCPUs (AMD EPYC, Intel Xeon).", "r²SCAN response to a field in VASP, 3 runs (100 atoms): 850 to 1,832 s each on 16 vCPUs (AMD EPYC, Intel Xeon).", "r²SCAN response to a field in VASP (again, by damped steps, as the Born charges had missed their sum rule), 3 runs (100 atoms): 3,353 to 4,739 s each on 16 vCPUs (AMD EPYC).", "r²SCAN+rVV10 force constants in VASP, 3 runs (100 atoms): 445 to 784 s each on 16 vCPUs (AMD EPYC, Intel Xeon).", "r²SCAN+rVV10 elastic constants in VASP, 6 runs (100 atoms): 790 to 1,394 s each on 16 vCPUs (AMD EPYC, Intel Xeon).", "HSE06 levels in VASP, 4 runs (100 atoms): 124 to 180 s each on 16 vCPUs (AMD EPYC).", "r²SCAN optical spectrum in VASP, 4 runs (100 atoms): 305 to 549 s each on 16 vCPUs (AMD EPYC, Intel Xeon).", "r²SCAN response to a field in VASP, with no result: 5,510 s on 16 vCPUs (AMD EPYC)."]}